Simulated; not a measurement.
{"film": "amorphous In–Ga–Zn oxide (In:Ga:Zn = 2:3:1)", "defect": "an oxygen vacancy", "series": "Oxygen vacancies in amorphous In–Ga–Zn oxide (In:Ga:Zn = 2:3:1), from site to site", "method": "Plane-wave PAW DFT in our DFT code, at the one k-point (¼, ¼, ¼) and at the film's own fixed lattice. r²SCAN found the structures, with the middle of a smooth cutoff at 330 eV in the searches and then at 540 eV. HSE06, DD-PBE0 and HISS are single points at those structures, at 510 eV. DD-PBE0 has 1/ε∞ = 0.282 of exact exchange, by the film's calculated ε∞, and HISS is a double range-separated hybrid. An even number of electrons was relaxed without spin, and then tested for a lower magnetic state in r²SCAN, but in the hybrids only at saddles with a narrow gap. \"HSE06, relaxed\" is no single point, but has each structure converged again in HSE06. At each charge DFT relaxed starting structures about the site, and for a full shell that stayed there a learned potential proposed more. The lowest form at the site was taken, which needn't be the lowest in the cell. Where hops were searched, it then settled, step by step, into any lower minimum that it reaches with its electrons kept, either over less than 0.2 eV or, if that minimum is no hop away, by a way no higher than its lowest hop. Values are for the settled form unless they say otherwise. A vacancy lies at that O site of the perfect film which is left over when all O are matched to those by the least movement, so it can move while trapped electrons stay on some of the same metals. An ionised one often settles at another site, and its main level then includes that move. Annealing, which wasn't done, would let an ionised one find lower sites and the glass close up further about it, and so raise its levels. A formation energy has the Fermi level at the conduction edge, counts O from ½O₂ and H from ½H₂ at rest, and has Kumagai and Oba's correction for a charge's images. A level (q/q′) is the Fermi level at which those charges tie. Levels are counted from the same method's conduction edge in the perfect cell, with its atoms at rest, so a negative one is in the gap and a positive one in the band. That edge is at Γ, from a 2×2×2 mesh. Electrons that spread over more than a quarter of the atoms are the band's, and give no value. Atoms' shares and charges, lengths and harmonic wavenumbers are r²SCAN's. A free energy adds the ideal gas and three modes for each atom that comes or goes, and no other change in the film's vibrations or edges. To see whether the glass itself had relaxed, each full shell's form was undone, with any missing O put back in the best of up to 25 holes. A form one hop away wasn't, and may include such a gain. It's the end of one of the lowest few hops, and others may end lower. In, Ga and Zn count as bonded to O within 2.65, 2.35 and 2.5 Å, and to H within 2.45, 2.2 and 2.25. A bond to O is broken or made if it passes that by 0.15 Å on both sides. Coordinates are in Å from the O, the vacant site, the H or the middle of two H.", "film's_making": "The film is modelled by 8 cubic, periodic and stoichiometric cells of 174 atoms, with no surface and no hydrogen of their own. A learned potential cooled each from a melt, at 10 K/ps from 1,900 to 700 K, at no pressure. r²SCAN relaxed the cells to zero pressure, though a cube keeps a shear stress of about 1 GPa, and aged them: it put a vacancy (neutral, and +2) or a proton at each O, or a hydride beside each metal atom, relaxed, undid that and relaxed again, and kept any form that was over 0.04 eV lower with no O–O or metal–metal bond. A wider search can still find lower ones. A sputtered or ALD film isn't made so, and its structure may differ.", "known_errors": "At 34 sites r²SCAN's search was repeated with twice the effort and another seed. Of their 60 forms, 49 kept their energy within 0.05 eV. Seven came out lower, by up to 0.4 eV (about 30% of r²SCAN's gap), and four higher, by up to 0.75. Forms in five compositions were relaxed again in cells eight times as large, in r²SCAN at the lower cutoff and with no new search. Some bare vacancies then gave their electrons to the band, and fell by 0.4 to 1.5 eV (30% of r²SCAN's gap or more), so the small cell can hold forms that a film wouldn't. They were all three neutral ones whose filled level lay within 0.3 eV of the conduction edge, three of 13 from there to 0.7, and seven of nine at +1 within 0.6, but none of 13 deeper forms. With electrons kept at the defect, 39 levels moved by 0.05 eV (root mean square; 4% of that gap), and 81 formation energies by 0.06, but 20 others, in which more than five atoms move over 0.5 Å, by 0.18 (15%). At the same structures, 16 r²SCAN levels differed in VASP by 0.04 eV, and 40 formation energies by 0.07 (root mean squares; 3 and 5% of the gap). From each method's conduction edge, 29 levels lay on average 0.57 eV higher in r²SCAN than in the RPA with G₀W₀'s edge, and 0.40 higher in HSE06 (19 and 14% of G₀W₀'s gap). DD-PBE0's and HISS's differed from the RPA's by 2 and 5% of it (root mean squares), though their gaps are 17% wider. Where the ionised vacancy barely stays at its site, how far it settles depends on the search. ", "lab_check": "We found no measured thermodynamic level or formation energy of this defect in an amorphous film, so those and their trends with composition are unchecked. In crystalline ZnO, each method makes the vacancy deep, with no stable +1 charge, as is observed. Its filled level's depth there was 32% (1.0 eV) less than its absorption peak's energy in HSE06, which misses our bar of 0.8 eV, and 9 to 11% less in DD-PBE0 and HISS. With no bar set, 53 neutral vacancies' filled levels in amorphous InGaZnO₄ were compared with the mean optical depths of states in two sorts of transistor, which were put down to vacancies only by comparison with DFT. On average HSE06's were 17 and 31% too shallow, DD-PBE0's 36 and 13% too deep, and HISS's within 15%. HSE06's gap of amorphous InGaZnO₄ is 21% under measured ones, and DD-PBE0's and HISS's are 8 to 9% over.", "cell": {"atoms": "In24 Ga36 Zn12 O102", "side_Å": 13.04, "film's_density_g/cm³": 5.81}, "site": "cell 4, site 97 (In3Ga), an O that was chosen at random, apart from its cell's others", "that_O_in_the_perfect_film": {"its_metals_(and_how_many_O_each_has)": "Ga at 1.95 Å (5 O), In at 2.18 Å (6 O), In at 2.18 Å (6 O), In at 2.32 Å (5 O)", "Bader_charge_e": -1.32, "electron's_potential_energy_over_the_mean_at_O_eV": 0.35, "atoms_within_3.5_Å_xyz": "O 0.00 0.00 0.00; Ga 0.87 0.42 1.70; In -0.13 1.47 -1.60; In -1.84 -1.06 -0.52; In 1.52 -1.69 -0.49; O 2.38 -0.60 1.01; O -0.97 0.86 2.34; O 1.59 -0.44 -2.15; O -0.27 -2.72 -0.19; O -0.67 2.71 0.13; Ga -1.95 1.80 1.03; O -1.57 0.16 -2.46; O -2.87 0.78 -0.23; O 1.72 2.06 1.77; O -2.47 -1.55 1.49; O 1.70 2.38 -1.65"}, "cell's_gap_eV": {"r²SCAN": 1.7, "HSE06": 2.83, "DD-PBE0": 3.84, "HISS": 3.78, "HSE06, relaxed": 2.9}, "calculated_static_permittivity_in_the_correction": 12.9, "charges": [{"charge": "+2", "starting_structures": "26", "film's_change": {"furthest_move": "O by 0.96 Å", "move_over_0.5_Å": "11 O, 1 In, 2 Ga and 1 Zn", "bonds_broken": "4 In–O and 2 Ga–O", "bonds_made": "6 In–O, 1 Ga–O and 1 Zn–O"}, "atoms_within_3.5_Å_xyz": "O 0.81 -0.60 -1.80; O -0.83 0.58 1.96; O -2.09 0.64 -0.75; In 1.50 -1.84 -0.28; In -0.20 1.40 -1.93; O 1.92 -0.81 1.39; In -2.10 -1.37 -0.39; Ga 1.00 0.51 2.30; Ga -1.77 1.70 0.77; O -0.41 2.56 -0.03; O -0.41 -2.71 0.08; O 1.79 2.06 1.82; O 1.82 2.18 -1.84; O -2.76 -1.37 1.57", "formation_energy_eV": {"r²SCAN": 2.54, "HSE06": 2.74, "DD-PBE0": 3.63, "HISS": 3.65, "HSE06, relaxed": 2.84}, "of_which_the_images'_correction_in_r²SCAN_eV": 0.33}, {"charge": "+1", "starting_structures": "5, of which 5 gave electrons to the conduction band", "no_form": "r²SCAN found none here, and the hybrids weren't tried."}, {"charge": "0", "starting_structures": "39, of which 24 gave electrons to the conduction band", "trapped_electrons": {"of_the_highest_filled_level": "In with 4 O has 18% (and gains 0.58 e), In with 5 O has 16% (and gains 0.49 e)", "closest_of_those_metals": "In–In at 2.85 Å, against 3.23 in the perfect film"}, "film's_change": {"furthest_move": "Zn by 0.90 Å", "move_over_0.5_Å": "2 Zn, 4 O, 2 In and 1 Ga", "bonds_broken": "3 In–O, 1 Ga–O and 1 Zn–O", "bonds_made": "3 In–O, 2 Ga–O and 2 Zn–O"}, "atoms_within_3.5_Å_xyz": "In -1.38 -0.86 -0.54; O -0.84 0.64 1.97; In -0.22 1.43 -1.78; Ga 1.02 0.57 2.22; O 2.13 -0.57 1.27; O -0.02 -2.62 -0.05; O 1.82 -0.70 -1.78; O -0.58 2.66 0.12; In 1.96 -1.99 -0.18; Ga -1.96 1.79 0.88; O -2.83 0.75 -0.41; O -2.38 -1.57 1.30; O 1.70 2.26 -1.63; O 1.80 2.18 1.90", "trapped_electrons'_Kohn–Sham_level_eV": {"r²SCAN": -0.42, "HSE06": -0.95, "DD-PBE0": -1.81, "HISS": -1.4, "HSE06, relaxed": -1.17}, "formation_energy_eV": {"r²SCAN": 3.5, "HSE06": 3.37, "DD-PBE0": 3.5, "HISS": 4.07, "HSE06, relaxed": 3.35}}], "level_(+2/0)_from_the_conduction_edge_eV": {"r²SCAN": 0.48, "HSE06": 0.31, "DD-PBE0": -0.06, "HISS": 0.21, "HSE06, relaxed": 0.26}, "stable_charge_at_the_conduction_edge,_before_any_hop": {"r²SCAN": "+2", "HSE06": "+2", "DD-PBE0": "0", "HISS": "+2", "HSE06, relaxed": "+2"}, "those_methods_agree_on_it": false, "notes": ["At charge +2, the film doesn't go back once the defect is undone, but in r²SCAN stays 0.06 eV over where it began.", "At charge 0, r²SCAN's search found a way under 0.2 eV high on which it gives electrons to the conduction band."], "note_on_the_runs": "A run of rough relaxations has up to four, with the time of all and the steps of the longest.", "run_times": ["rough r²SCAN relaxations of a search, in our DFT code, 25 runs (173 to 174 atoms): 67 to 462 s each on 8 vCPUs (AMD EPYC).", "relaxations with a learned potential, and not DFT, 2 runs (173 atoms): 5 to 6 s each on one shared H100.", "rough r²SCAN relaxations of a search, in our DFT code, 12 runs (173 to 174 atoms): 203 to 868 s each on 4 vCPUs (AMD EPYC, Intel Xeon).", "r²SCAN relaxation and single point, in our DFT code, 3 runs (173 to 174 atoms): 220 to 599 s each on 8 vCPUs (AMD EPYC, Intel Xeon).", "single points in HSE06, DD-PBE0, HISS, with the search for lower states, in our DFT code, 2 runs (173 atoms): 46 to 54 s each on one H100.", "HSE06 relaxation and single point, in our DFT code, 2 runs (173 atoms): 26 s each on one H100.", "the molecule O₂ in each method, in our DFT code (2 atoms): 42 s on one H200.", "r²SCAN force constants by finite differences, in our DFT code (174 atoms): 806 s on 8 vCPUs (Intel Xeon).", "rough r²SCAN relaxations of a search, in our DFT code (174 atoms): 9 s on one H200.", "r²SCAN relaxation and single point, in our DFT code (174 atoms): 19 s on one H200.", "single points in HSE06, DD-PBE0, HISS, with the search for lower states, in our DFT code (174 atoms): 41 s on one H200.", "HSE06 relaxation and single point, in our DFT code (174 atoms): 30 s on one H200.", "single points in r²SCAN, HSE06, DD-PBE0, HISS, with the search for lower states, in our DFT code (174 atoms): 136 s on one H200.", "single points in HSE06, with the search for lower states, in our DFT code (174 atoms): 39 s on one H200."]}